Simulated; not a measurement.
{"material": "amorphous Ti₀.₆Sc₀.₄O₁.₈ on InAs", "family": "amorphous insulators on silicon, germanium and other cubic channels", "design": {"channel": "InAs", "host": "Ti", "guest": "Sc", "share": 0.4, "nitrogen": 0}, "what": "one cell of amorphous Ti₀.₆Sc₀.₄O₁.₈", "formula": "Sc16Ti24O72", "method": "Quenched from the melt with the learned potential PET-MAD, which also gave the vibrations, and relaxed with its cell in r²SCAN (our DFT code). The gap with vibrations is from one snapshot, so its difference from the gap at rest is noisy. A gap is at Γ. It passes over one filled level for every 20 anions, and up to as many empty ones that are spread over fewer than ten atoms. The optical permittivity is from r²SCAN in VASP.", "check_against_measurements": {"summary": "This method failed its check, against internal photoemission from one group on 12 channels and photoemission from seven groups on silicon. Between channels, a change in the insulator's conduction edge over the channel's valence edge was 0.68 eV off (root mean square), where 0.5 was allowed and predicting no change gives 0.70. A change of insulator was 0.69 eV off for electrons, against 0.64, and 0.87 for holes, against 0.92. Without silica, both were about twice as far off as predicting no change. Against internal photoemission, the conduction edges of insulators other than silica lay 0.5 eV too low on silicon, on average, and 0.5 eV too high on germanium. Barriers for holes were 0.7 eV too high on average, and Al₂O₃'s and HfO₂'s on silicon 0.9 to 2.3 eV too high. Nine of the alloy channels weren't compared, SiGe among them. The channel's gap, which the barrier for electrons subtracts, is unchecked, as are the density, the permittivity and the bonds.", "properties": {}}, "caveats": ["By our own rule, a cell is partly crystallised if its cations' strongest Bragg peak is over half a perfect crystal's. Glassy ones have 0.15 to 0.4 of it, and some lie between.", "The hybrid's gaps of these glasses can miss those of real films by about 2 eV either way. Silica's is 9.9 eV against a measured 8.9 (Afanas'ev and Stesmans, 2000)."], "quench_ps": 13.8, "partly_crystallised": false, "density_g_cm3": 3.354, "optical_permittivity_zz": 4.258, "gap_ev": {"r2scan": 3.512, "hse06": 4.72, "dielectric_dependent_pbe0": 5.34, "dielectric_dependent_pbe0_with_vibrations": 4.916}, "cations": {"Sc": {"anions_around": 5.875, "median_bond_angstrom": 2.126}, "Ti": {"anions_around": 5.333, "median_bond_angstrom": 1.929}}, "largest_force_left_ev_angstrom": 0.039, "structure_from_learned_potential": {"lattice_angstrom": [[11.439, 0.0, 0.0], [0.0, 11.439, 0.0], [0.0, 0.0, 11.439]], "sites_fractional": [["Ti", 0.1794, 0.806, 0.269], ["Sc", 0.7504, 0.2784, 0.2818], ["O", 0.6065, 0.5967, 0.4447], ["Ti", 0.3836, 0.0048, 0.5732], ["O", 0.4639, 0.2062, 0.8264], ["O", 0.722, 0.414, 0.7301], ["Ti", 0.1987, 0.557, 0.3392], ["Ti", 0.0254, 0.2573, 0.6247], ["Ti", 0.8775, 0.1233, 0.4614], ["O", 0.1193, 0.3739, 0.7184], ["Ti", 0.5941, 0.2442, 0.5043], ["O", 0.2775, 0.7182, 0.3668], ["O", 0.9903, 0.9647, 0.7716], ["O", 0.6178, 0.8443, 0.5914], ["O", 0.0168, 0.8212, 0.2105], ["O", 0.2144, 0.8419, 0.1115], ["O", 0.7724, 0.0668, 0.7526], ["O", 0.5679, 0.6272, 0.1221], ["O", 0.8616, 0.2381, 0.5799], ["Ti", 0.7472, 0.9929, 0.1159], ["O", 0.8788, 0.5553, 0.5624], ["O", 0.9391, 0.2832, 0.7678], ["O", 0.9837, 0.2031, 0.9505], ["Ti", 0.5629, 0.742, 0.0184], ["O", 0.6391, 0.6924, 0.8897], ["Ti", 0.1401, 0.0135, 0.4474], ["O", 0.1171, 0.4285, 0.257], ["O", 0.7174, 0.1418, 0.4248], ["O", 0.5594, 0.8332, 0.3635], ["O", 0.1162, 0.5985, 0.4705], ["O", 0.6996, 0.2456, 0.8773], ["Ti", 0.4652, 0.2794, 0.2365], ["Ti", 0.1465, 0.9813, 0.7439], ["Sc", 0.4757, 0.4675, 0.4271], ["O", 0.9742, 0.0118, 0.3763], ["O", 0.1604, 0.9201, 0.5968], ["Ti", 0.0437, 0.8662, 0.0679], ["Ti", 0.9705, 0.1294, 0.0808], ["O", 0.0736, 0.2323, 0.1631], ["Sc", 0.244, 0.6831, 0.0432], ["Sc", 0.6493, 0.9693, 0.444], ["Ti", 0.3194, 0.1502, 0.8629], ["O", 0.6301, 0.2133, 0.663], ["O", 0.1486, 0.1684, 0.3587], ["O", 0.2035, 0.8736, 0.84], ["O", 0.0862, 0.4323, 0.9639], ["Sc", 0.2067, 0.1064, 0.1986], ["O", 0.224, 0.9656, 0.3073], ["O", 0.0907, 0.833, 0.4185], ["Ti", 0.3634, 0.5966, 0.6951], ["Sc", 0.3759, 0.8906, 0.8628], ["O", 0.7353, 0.3698, 0.144], ["O", 0.3689, 0.8502, 0.5388], ["O", 0.4963, 0.4405, 0.2414], ["Sc", 0.0699, 0.5186, 0.6163], ["Sc", 0.9911, 0.5753, 0.9227], ["O", 0.789, 0.816, 0.7595], ["Sc", 0.2117, 0.7507, 0.5318], ["Ti", 0.9243, 0.8569, 0.4294], ["O", 0.6634, 0.8392, 0.0956], ["Sc", 0.6806, 0.7727, 0.2642], ["O", 0.5955, 0.1929, 0.2219], ["O", 0.8943, 0.9567, 0.0518], ["O", 0.4582, 0.7269, 0.7356], ["O", 0.6914, 0.3607, 0.4303], ["O", 0.824, 0.7607, 0.3656], ["O", 0.3332, 0.5062, 0.0593], ["O", 0.7304, 0.952, 0.272], ["O", 0.3952, 0.4623, 0.7609], ["O", 0.9796, 0.6128, 0.753], ["Ti", 0.7008, 0.5398, 0.8491], ["Sc", 0.6121, 0.0865, 0.8384], ["O", 0.6468, 0.0634, 0.0096], ["O", 0.4044, 0.7594, 0.985], ["O", 0.5595, 0.9131, 0.8303], ["O", 0.5781, 0.4677, 0.9182], ["O", 0.495, 0.3173, 0.0637], ["Ti", 0.8563, 0.9435, 0.6958], ["O", 0.2338, 0.2654, 0.951], ["Sc", 0.5356, 0.3557, 0.7602], ["Sc", 0.7064, 0.4944, 0.5501], ["O", 0.1807, 0.6414, 0.1958], ["Sc", 0.2049, 0.3705, 0.0984], ["O", 0.2077, 0.6329, 0.6788], ["Sc", 0.5066, 0.7373, 0.4988], ["O", 0.3527, 0.0379, 0.9608], ["O", 0.3099, 0.4633, 0.3763], ["O", 0.2758, 0.0878, 0.5045], ["O", 0.9339, 0.7995, 0.586], ["Ti", 0.8639, 0.6769, 0.6636], ["O", 0.3132, 0.2449, 0.1867], ["O", 0.5423, 0.3955, 0.5815], ["Ti", 0.7809, 0.2533, 0.7396], ["O", 0.8164, 0.1475, 0.1433], ["O", 0.3985, 0.5975, 0.5418], ["O", 0.0359, 0.1121, 0.5583], ["O", 0.1605, 0.1488, 0.7797], ["Ti", 0.0918, 0.2962, 0.8659], ["O", 0.5217, 0.0691, 0.5165], ["O", 0.9145, 0.2439, 0.3479], ["Sc", 0.6638, 0.2488, 0.053], ["O", 0.0568, 0.3586, 0.5012], ["O", 0.8253, 0.5413, 0.9372], ["Ti", 0.0651, 0.2981, 0.3394], ["O", 0.3458, 0.0221, 0.7328], ["O", 0.0678, 0.7169, 0.9885], ["O", 0.8202, 0.9713, 0.5253], ["Ti", 0.6139, 0.7881, 0.7421], ["O", 0.0998, 0.0253, 0.0806], ["O", 0.4683, 0.2772, 0.4035], ["Ti", 0.4904, 0.4751, 0.0783], ["O", 0.7, 0.6286, 0.6905]]}, "structure_after_r2scan": {"lattice_angstrom": [[11.383, 0.093, 0.154], [0.093, 11.359, -0.168], [0.154, -0.168, 11.571]], "sites_fractional": [["Ti", 0.1809, 0.8024, 0.2676], ["Sc", 0.7517, 0.278, 0.2814], ["O", 0.6098, 0.5912, 0.4515], ["Ti", 0.3828, 0.0055, 0.574], ["O", 0.461, 0.2069, 0.8251], ["O", 0.7188, 0.4154, 0.7304], ["Ti", 0.2023, 0.5565, 0.3393], ["Ti", 0.0171, 0.2607, 0.625], ["Ti", 0.8789, 0.1253, 0.4601], ["O", 0.1047, 0.3778, 0.722], ["Ti", 0.5902, 0.2439, 0.505], ["O", 0.2807, 0.7142, 0.3629], ["O", 0.9864, 0.9688, 0.7662], ["O", 0.6194, 0.8441, 0.593], ["O", 0.0183, 0.8216, 0.2142], ["O", 0.2166, 0.8365, 0.112], ["O", 0.7669, 0.0693, 0.748], ["O", 0.5693, 0.6292, 0.1225], ["O", 0.8584, 0.2486, 0.5784], ["Ti", 0.7494, 0.9919, 0.1147], ["O", 0.8807, 0.5511, 0.5648], ["O", 0.9343, 0.2692, 0.7714], ["O", 0.9834, 0.2048, 0.9564], ["Ti", 0.5589, 0.7427, 0.021], ["O", 0.6372, 0.6981, 0.8891], ["Ti", 0.1432, 0.0139, 0.4466], ["O", 0.1187, 0.4273, 0.2597], ["O", 0.7184, 0.1414, 0.4238], ["O", 0.5667, 0.8296, 0.3648], ["O", 0.1168, 0.6006, 0.4707], ["O", 0.6903, 0.2516, 0.8752], ["Ti", 0.467, 0.2793, 0.2341], ["Ti", 0.1456, 0.9804, 0.7439], ["Sc", 0.4777, 0.4658, 0.429], ["O", 0.9763, 0.0113, 0.376], ["O", 0.1609, 0.921, 0.5959], ["Ti", 0.0466, 0.8619, 0.0717], ["Ti", 0.9755, 0.1309, 0.0844], ["O", 0.0776, 0.2316, 0.1637], ["Sc", 0.2449, 0.6737, 0.0439], ["Sc", 0.6532, 0.9683, 0.4433], ["Ti", 0.3182, 0.148, 0.8632], ["O", 0.6277, 0.2156, 0.6615], ["O", 0.1507, 0.1678, 0.3568], ["O", 0.1994, 0.8743, 0.8395], ["O", 0.0839, 0.4329, 0.9656], ["Sc", 0.2117, 0.1031, 0.1972], ["O", 0.2275, 0.9638, 0.3063], ["O", 0.095, 0.8336, 0.4187], ["Ti", 0.3606, 0.6017, 0.6938], ["Sc", 0.3725, 0.8862, 0.8625], ["O", 0.7423, 0.3715, 0.1475], ["O", 0.3712, 0.8515, 0.5333], ["O", 0.4992, 0.4408, 0.243], ["Sc", 0.0696, 0.5209, 0.615], ["Sc", 0.9902, 0.5743, 0.919], ["O", 0.7866, 0.8199, 0.7587], ["Sc", 0.2157, 0.7498, 0.529], ["Ti", 0.9262, 0.8554, 0.4277], ["O", 0.6563, 0.8445, 0.0954], ["Sc", 0.6864, 0.7736, 0.2568], ["O", 0.6004, 0.1927, 0.2171], ["O", 0.8959, 0.9467, 0.0532], ["O", 0.4538, 0.7325, 0.7362], ["O", 0.688, 0.3601, 0.4304], ["O", 0.8253, 0.7618, 0.3629], ["O", 0.3345, 0.5016, 0.0642], ["O", 0.7333, 0.9511, 0.2694], ["O", 0.3918, 0.4689, 0.7612], ["O", 0.9764, 0.6179, 0.7527], ["Ti", 0.6988, 0.542, 0.8493], ["Sc", 0.6086, 0.0877, 0.8426], ["O", 0.6568, 0.0658, 0.0061], ["O", 0.4016, 0.7567, 0.9836], ["O", 0.5551, 0.9167, 0.8304], ["O", 0.5743, 0.4728, 0.9193], ["O", 0.5034, 0.3165, 0.0633], ["Ti", 0.8556, 0.9434, 0.6911], ["O", 0.2311, 0.2658, 0.9499], ["Sc", 0.5317, 0.3573, 0.7629], ["Sc", 0.7078, 0.4897, 0.5531], ["O", 0.1791, 0.6384, 0.1968], ["Sc", 0.202, 0.3679, 0.098], ["O", 0.2046, 0.6369, 0.6769], ["Sc", 0.5129, 0.7368, 0.4988], ["O", 0.3531, 0.0382, 0.9605], ["O", 0.3116, 0.4602, 0.3778], ["O", 0.2744, 0.0892, 0.5074], ["O", 0.9304, 0.798, 0.5827], ["Ti", 0.8614, 0.6777, 0.6642], ["O", 0.3161, 0.2426, 0.182], ["O", 0.538, 0.395, 0.5832], ["Ti", 0.7756, 0.2505, 0.7387], ["O", 0.8201, 0.1457, 0.1463], ["O", 0.3957, 0.6036, 0.5407], ["O", 0.033, 0.1146, 0.5563], ["O", 0.1602, 0.1483, 0.7827], ["Ti", 0.0876, 0.2938, 0.8652], ["O", 0.521, 0.0692, 0.5168], ["O", 0.9161, 0.2448, 0.3502], ["Sc", 0.6751, 0.2498, 0.0529], ["O", 0.0599, 0.3599, 0.503], ["O", 0.8228, 0.5442, 0.9356], ["Ti", 0.0672, 0.3006, 0.344], ["O", 0.3438, 0.0179, 0.7333], ["O", 0.0721, 0.7109, 0.9905], ["O", 0.8207, 0.9735, 0.5235], ["Ti", 0.6124, 0.7903, 0.7419], ["O", 0.1017, 0.022, 0.0825], ["O", 0.4703, 0.2756, 0.4], ["Ti", 0.4928, 0.4745, 0.0819], ["O", 0.698, 0.6295, 0.6917]]}, "run_times": ["r²SCAN and HSE06 on the channel's crystal in our DFT code (8 atoms): 52 s on 16 vCPUs (AMD EPYC).", "melt, quench and vibrations of the glass with PET-MAD, 6 runs (112 atoms): 1,436 to 2,249 s each on 4 vCPUs (AMD EPYC, Intel Xeon).", "r²SCAN relaxation of the glass in our DFT code, 6 runs (112 atoms): 162 to 376 s each on 16 vCPUs (AMD EPYC, Intel Xeon).", "levels of the glass in our DFT code, once with HSE06 and twice with dielectric-dependent PBE0, 6 runs (112 atoms): 349 to 673 s each on 16 vCPUs (AMD EPYC, Intel Xeon).", "melt and quench of the insulator on the channel with PET-MAD, 10 runs (254 atoms): 807 to 1,622 s each on 16 vCPUs (AMD EPYC, Intel Xeon).", "r²SCAN relaxation of the stack in our DFT code, 10 runs (254 atoms): 302 to 685 s each on 16 vCPUs (AMD EPYC, Intel Xeon)."]}